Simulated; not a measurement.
{"formula": "Zr6TiBi2", "space_group": "P-62m", "property": "electric field gradients and quadrupole couplings", "method": {"name": "r²SCAN", "program": "dft", "known_error": "In our tests on 74 crystals, 83 quadrupole couplings of various elements lay typically 10% from the measured ones, and within 25% four times in five, though small ones can be far off."}, "notes": ["The gradients are for atoms at rest. Vzz is the tensor's principal value of largest size. A coupling is the size of eQVzz/h, for the isotope's tabulated quadrupole moment Q (Stone, IAEA, INDC(NDS)-0833, 2021, and for Bi arXiv:2503.19488). A site's number counts its element's sites in the structure's order. The gradients are calculated with harder PAW data than usual, which can change the gradients at elements other than Bi by about a tenth.", "Spin–orbit coupling is left out, which can move the gradients at and beside Bi. In our tests it moved some heavy elements' by next to nothing, and Bi's in Bi₂Se₃ by over half."], "caution": "Some of these results are doubtful; see the notes after them.", "values": {"sites": {"Zr1": {"Vzz_1e21_V_per_m2": -7.48, "asymmetry": 0.32, "isotope": "91Zr", "quadrupole_coupling_size_MHz": 31.8, "highest_NQR_line_MHz": 9.36}, "Zr2": {"Vzz_1e21_V_per_m2": -2.77, "asymmetry": 0.18, "isotope": "91Zr", "quadrupole_coupling_size_MHz": 11.8, "highest_NQR_line_MHz": 3.51}, "Ti": {"Vzz_1e21_V_per_m2": 1.87, "asymmetry": 0.0, "isotope": "49Ti", "quadrupole_coupling_size_MHz": 11.2, "highest_NQR_line_MHz": 2.4}, "Bi": {"Vzz_1e21_V_per_m2": 6.76, "asymmetry": 0.0, "Vzz_axis": "along c", "isotope": "209Bi", "quadrupole_coupling_size_MHz": 69.0, "highest_NQR_line_MHz": 11.5}}}, "structure": {"cell": {"a": 7.842, "c": 3.926}, "sites": [["Zr", "3f", 0.3948, 0, 0], ["Zr", "3g", 0.7596, 0, 0.5], ["Ti", "1a", 0, 0, 0], ["Bi", "2d", "1/3", "2/3", 0.5]], "relaxed_in": "r²SCAN", "starting_structure": "a calculated one from the Open Quantum Materials Database"}, "ground_state": {"method": "r²SCAN", "program": "dft", "energy_above_hull_meV_per_atom": 0, "magnetic_order": "none"}, "notes_on_the_results": {"notes": ["By Löwdin's projections, Bi's p orbital along the axis of Vzz holds 1.24 electrons, and the two across it 1.28 each on average. These counts move charge from anions to cations, so they compare only between sites with like neighbours, and to about 0.03 electron. In our tests an imbalance of under 0.2 electron followed the gradient poorly.", "At Zr1, Zr2 and Ti, a coarser mesh of k-points may change the gradient by up to a quarter, or by 0.04 × 10²¹ V/m² where it is small."]}, "run_times": {"this_property": ["r²SCAN single point with electric field gradients (9 atoms, 2,541 k-points, 800 eV cutoff): 62 s on 16 vCPUs (AMD EPYC).", "r²SCAN single point with electric field gradients (9 atoms, 1,024 k-points, 800 eV cutoff): 93 s on 4 vCPUs (AMD EPYC).", "r²SCAN single point (9 atoms, 637 k-points): 37 s on 4 vCPUs (AMD EPYC).", "Together these used 25 vCPU-minutes."]}}